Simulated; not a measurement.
{"material": "amorphous Ti₈₅La₁₀Zr₅ oxide", "nominal_atomic_percent": {"La": 3.39, "O": 66.1, "Ti": 28.81, "Zr": 1.69}, "how_its_cells_were_made": "The learned potential PET-MAD-S 1.6 cooled 6 melts of about 100 atoms (starting temperature 2900 to 3100 K) at 64 to 69 K/ps, with its pressure corrected to DFT's, to 45% of their starting temperature, and then to 300 K in a few ps. VASP, in r²SCAN+rVV10 without spin, then relaxed each glass's atoms and volume at 0 K. Springs kept the hot anions from pairing. So fast a quench leaves more disorder than a real glass has, and the composition may really crystallise or unmix.", "cell": "Number 5 of 6. One cell's values scatter about the glass's.", "atoms_in_the_cell": {"La": 4, "O": 66, "Ti": 29, "Zr": 1}, "structure": {"method": "A learned potential's quench, last relaxed in r²SCAN+rVV10 by our DFT code.", "cubic_cell_side_angstrom": 10.472, "positions_angstrom": {"La": [[10.15, 0.01, 1.5], [8.45, 2.83, 10.15], [8.03, 8.05, 6.26], [3.53, 5.31, 3.08]], "O": [[8.26, 4.16, 8.11], [7.52, 10.37, 5.92], [1.33, 6.26, 3.81], [3.73, 10.06, 1.14], [8.39, 4.41, 4.97], [7.5, 6.79, 1.71], [6.18, 3.63, 6.08], [3.36, 9.39, 8.88], [2.99, 7.57, 6.08], [7.38, 6.86, 4.27], [5.24, 6.78, 2.18], [4.28, 4.36, 7.74], [5.32, 9.11, 6.8], [2.61, 3.88, 9.55], [9.92, 6.64, 5.62], [9.08, 2.06, 5.87], [5.32, 0.9, 3.09], [10.18, 1.45, 8.77], [0.39, 0.23, 6.47], [7.87, 9.61, 3.2], [5.91, 4.37, 3.46], [5.35, 1.25, 5.79], [0.09, 6.59, 10.37], [0.82, 9.24, 10.12], [1.97, 1.74, 4.5], [9.45, 2.36, 1.97], [8.96, 9.54, 8.1], [0.32, 3.69, 4.33], [5.81, 10.14, 9.18], [6.79, 7.88, 8.96], [5.97, 5.46, 9.56], [6.72, 3.56, 1.2], [5.73, 9.0, 4.18], [6.13, 9.0, 1.28], [3.42, 8.01, 3.41], [8.01, 0.52, 0.28], [4.84, 6.16, 5.1], [2.38, 6.25, 9.42], [6.97, 6.04, 6.79], [0.93, 8.61, 4.91], [1.89, 4.49, 1.46], [7.55, 1.63, 7.83], [0.18, 3.7, 9.78], [4.63, 1.95, 0.48], [4.83, 1.65, 8.19], [4.38, 4.81, 0.74], [1.91, 1.73, 1.59], [3.2, 10.18, 4.87], [4.37, 6.72, 7.93], [2.64, 2.26, 7.05], [1.03, 7.91, 7.98], [9.58, 5.39, 2.48], [4.28, 7.58, 10.25], [10.21, 8.02, 2.32], [7.4, 2.0, 3.67], [3.47, 3.94, 5.34], [10.03, 0.7, 3.88], [0.52, 3.38, 7.09], [2.32, 7.68, 1.27], [2.48, 1.45, 9.63], [8.18, 5.39, 10.44], [1.81, 5.45, 6.42], [8.81, 8.48, 0.17], [3.89, 2.92, 2.64], [9.07, 6.92, 8.2], [1.59, 9.94, 2.88]], "Ti": [[1.75, 3.23, 5.68], [2.26, 8.16, 9.72], [1.22, 2.61, 8.55], [9.3, 6.73, 1.25], [2.99, 2.91, 0.75], [6.77, 0.28, 4.2], [10.1, 5.39, 4.2], [5.83, 2.74, 2.61], [6.58, 5.33, 5.01], [7.63, 5.87, 8.62], [1.13, 7.2, 6.27], [1.21, 5.08, 10.39], [5.06, 8.32, 8.52], [1.09, 0.04, 4.84], [9.93, 8.31, 9.1], [3.68, 5.71, 6.47], [9.31, 0.78, 7.31], [4.17, 8.26, 1.5], [4.1, 8.7, 5.1], [7.19, 9.46, 10.35], [4.06, 0.64, 9.81], [6.83, 8.08, 2.9], [4.45, 2.73, 6.73], [6.34, 5.4, 0.94], [1.45, 8.02, 3.05], [4.06, 5.34, 9.4], [6.11, 0.47, 7.26], [9.35, 2.39, 3.74], [7.94, 3.34, 6.52]], "Zr": [[3.23, 0.86, 2.9]]}}, "density": {"method": "The volume that VASP's r²SCAN+rVV10 gave after the learned potential's quench.", "known_error": "It was 4% from the measured density (root mean square) in 45 oxide glasses and dense films.", "g_per_cm3": 4.47}, "thermal_conductivity": {"method": "Calculated by the harmonic theory of Allen and Feldman, in r²SCAN+rVV10 without spin, by our plane-wave PAW DFT code. That relaxed the cell's atoms again at its volume, to 0.003 eV/Å, and found its force constants by perturbation theory, at 500 eV and Γ. They were interpolated to 4×4×4 wavevectors, with the long-ranged forces of the Born charges. A mode's diffusivity sums its couplings to the others by the heat flux, and we gave that sum's delta function a Gaussian's standard deviation of 1.2 meV, which is four spacings of the lower half of the modes. The modes have Bose–Einstein statistics, and the structure is frozen at every temperature. Anharmonicity, the long free paths of sound waves, any electrons' heat and a film's interfaces are left out.", "known_error": "It usually reads low, and it failed its check on films. For about 55 bulk oxide glasses at room temperature, it gave a median 0.8 of the measured value, and 0.65 to 1.1 for eight in ten. About a quarter of those were measured as diffusivities, which we multiplied by our own heat capacities. For 19 oxide and nitride films the median was 0.8 too, but that range was 0.5 to 1.6, and it predicted the changes between one laboratory's films no better than assuming none. In–Zn and In–Ga–Zn oxides read 0.45 to 0.75, and no oxide of Hf or Zr could be checked. Other temperatures are nearly unchecked, and the cold values can be much lower still, as Si₃N₄'s was at 100 K.", "at_300_k_w_per_m_k": 1.12, "along_x_y_and_z_at_300_k_w_per_m_k": [1.06, 1.2, 1.08], "by_temperature_w_per_m_k": {"100 K": 0.479, "150 K": 0.719, "200 K": 0.898, "250 K": 1.03, "300 K": 1.12, "400 K": 1.23, "500 K": 1.29, "600 K": 1.33}}, "dielectric_response": {"method": "Perturbation theory in r²SCAN+rVV10 by our DFT code, on a shifted 2×2×2 mesh, with the ions' part from the harmonic modes at Γ. One soft mode can dominate that part in a cell.", "known_error": "These weren't themselves checked against measurements. In 356 oxide cells both constants were a median 2% above those of a method in VASP, whose static constant erred by about 25% against measured oxides. That one was 1.6 to 1.8 times too high for five of nine films with much La or Zr, and only 0.4 to 0.6 of the four highest measured constants, those of Nb₂O₅, SrTa₂O₆, LaLuO₃ and a bismuth borate.", "electronic_dielectric_constant": 5.54, "static_dielectric_constant": 34.2, "mean_born_charges_e": {"La": 4.54, "O": -2.66, "Ti": 5.23, "Zr": 5.62}}, "run_times": ["r²SCAN+rVV10 relaxation, perturbation theory with a field and Allen–Feldman sums in our DFT code (100 atoms): 522 s on 16 vCPUs (AMD EPYC)."]}